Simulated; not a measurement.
{"formula": "Hf2Fe2Si2C", "space_group": "C2/m", "property": "magnetic ground state among collinear orders", "method": {"name": "r²SCAN", "program": "dft", "known_error": "On metals of V to Ni other than oxides and halides in our tests, it told rightly whether a magnet has a net moment or is an antiferromagnet in 82 of 96, made strong magnets' net moments 14% too large on average, and gave moments to 13 of 22 that have no magnetic order. Its competing phases and elements may have used any of our builds. Put on one zero, their energies agreed within 0.13 meV per atom in nine of ten, but about one magnetic run in fifty ended in another state."}, "notes": ["The moments are spins alone, and a site's is that within a sphere whose radius is about 0.4 of its atom's shortest bond.", "The values with spin–orbit coupling rest on a further run, with no atom moved and the spins started along c. All the others leave it out.", "r²SCAN puts the magnetic metals Cr, Fe and Co too low in energy beside many of their compounds, so one that has been made can seem unstable, most of all where that element is among its competing phases.", "Plain r²SCAN's moments in the antiferromagnetic metals that we tested were about right where the measured ones are large, but 1 to 2 μB too high where those are about 2 μB or less. Plain r²SCAN also gives moments, small or large, to many metals that have no magnetic order."], "caution": "Some of these results are doubtful; see the notes after them.", "values": {"magnetic_order": "antiferromagnetic", "kind_of_order_is_decided_in_this_method": true, "net_moment_μB_per_formula_unit": 0.0, "site_moments_μB": {"Fe": [0.54, -0.54]}, "with_spin_orbit": {"sizes_of_spin_moments_μB": {"Fe": 0.52}}, "without_it_on_the_same_k_points": {"sizes_of_spin_moments_μB": {"Fe": 0.53}}, "list_of_orders": [{"order": "the ground state's order (spins opposed in all of the Fe–Fe pairs at 2.65 Å)", "energy_meV_per_magnetic_atom": -1.2}, {"order": "spins opposed in half of the Fe–Fe pairs at 2.65 Å", "energy_meV_per_magnetic_atom": -0.6}, {"order": "no moments", "energy_meV_per_magnetic_atom": 0}]}, "structure": {"cell": {"a": 10.012, "b": 3.678, "c": 6.372, "beta": 127.84}, "sites": [["Hf", "4i", 0.4378, 0, 0.7055], ["Fe", "4i", 0.2062, 0, 0.0974], ["Si", "4i", 0.1515, 0, 0.6897], ["C", "2a", 0, 0, 0]], "relaxed_in": "r²SCAN", "starting_structure": "a calculated one from the Alexandria database"}, "ground_state": {"method": "r²SCAN", "program": "dft", "energy_above_hull_meV_per_atom": 127}, "notes_on_the_results": {"notes": ["By their coarse meshes of k-points, the list's energies can be several meV off.", "Spins are opposed in all of the Fe–Fe pairs at 2.65 Å and in all at 3.51 Å. The spins form (001) layers 1.0 to 4.1 Å apart, two up and two down. DFT often gives a metal weak moments that the real one lacks, so this one's may not be real.", "This is the lowest state found from 18 collinear starts. The list's distances and energies, per Fe, are from rougher runs with fewer k-points, on the structure relaxed from parallel spins. With the two compared states relaxed and with the full k-points, this state lies 17.9 meV per Fe below parallel spins."]}}